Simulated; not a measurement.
{"material": "amorphous SiO₂/largely crystalline HfO₂ with an oxide layer of 50% Dy and 50% Pr", "family": "dipole layers between amorphous silica and largely crystalline hafnia", "design": {"dopant": "Pr", "codopant": "Dy", "share": 50}, "added_cations_1e14_per_cm2": {"Dy": 3.63, "Pr": 3.63}, "method": "Learned potentials made this structure. NEP89 quenched the two films, and PET-MAD relaxed them, and then, with every mass set to 25 u, melted the middle of the stack at 5000 K, held it at 3200 K for 4.5 ps, cooled it to 1400 K in 9 ps and then to 100 K, and relaxed it. r²SCAN in our DFT code at 500 eV (PAW, Γ point, dipole correction) then relaxed it for up to 12 steps, towards 0.12 eV/Å. Atoms tagged 0 stayed where the potentials put them, and those tagged 2 moved as one body. The undoped stacks' and crystalline oxides' values were calculated beforehand in our DFT code, with the same PAW files. A threshold shift is the vacuum step of a blank, which is the same stack with a layer of HfO₂, less this stack's. The learned potential is poor for open 4f shells, so it melted Y in place of Dy, and only the DFT relaxation tells the two apart. There Dy is trivalent, with its 4f electrons held in the core, so their levels are left out of the gap. The learned potential is poor for open 4f shells, so it melted La in place of Pr, and only the DFT relaxation tells the two apart. There Pr is trivalent, with its 4f electrons held in the core, so their levels are left out of the gap.", "check_against_measurements": "This method missed its check: for six elements, differences between mean shifts were 0.32 V off, where 0.25 was allowed and predicting no change gives 0.44. That supports a large change's direction, and not its size. The other quantities are unchecked. Measured with Dy alone, in other stacks: about −0.25 V from a 1 nm cap, of which an unknown share reached the interface (Van Elshocht et al., Journal of Vacuum Science and Technology B 27, 209, 2009). No measured shift was compared for Pr.", "limits": "There is no silicon channel, gate metal or fixed charge, and the layer was put at the interface by hand. The potentials have no explicit long-range electrostatics. PET-MAD's energies favour large dipoles more than r²SCAN's do, so it probably exaggerates differences between layers. The slab's free faces can set its gap. The melt's height is fixed by an assumed volume for each oxide, which the added thickness mostly repeats.", "note": "This is one small glass. Its step scatters from glass to glass by 0.6 to 1.2 V, depending on the layer, so only the mean of many is a prediction. A state's shares are as our DFT code divides it among the atoms, and another division would give other shares.", "caution": "Some of these results are doubtful; see the notes after them.", "zero_of_the_shifts": "The blank only adds HfO₂ to HfO₂, which should shift nothing, yet its vacuum step lies 0.26 ± 0.05 V from that of the stack with no layer, for an unknown cause. So the zero of these shifts is unsure by about that much, and those from the blank were mostly more negative than the measured ones.", "threshold_shift_of_all_cells_V": {"mean": -0.549, "standard_error": 0.068, "cells": 128, "mean_from_the_stack_with_no_layer": -0.284}, "r2SCAN": {"vacuum_step_hafnia_less_silica_eV": 0.126, "slab_gap_eV": 3.805, "highest_filled_state_shares": {"O": 0.94, "Si": 0.0, "Hf": 0.06, "Dy": 0.0, "Pr": 0.0}, "lowest_empty_state_shares": {"O": 0.67, "Si": 0.25, "Hf": 0.01, "Dy": 0.05, "Pr": 0.02}, "threshold_shift_V": -1.153, "largest_force_left_eV_per_angstrom": 1.209, "dopants": {"Dy": {"effective_coordination_number": 4.84, "oxygen_bond_angstrom": 2.253, "share_of_its_oxygens_on_Si": 0.76, "share_of_its_oxygens_on_Hf": 0.24}, "Pr": {"effective_coordination_number": 5.22, "oxygen_bond_angstrom": 2.392, "share_of_its_oxygens_on_Si": 0.32, "share_of_its_oxygens_on_Hf": 0.73}}, "Si_O_Si_bridges": 39, "oxygens_on_one_Si": 18, "O_O_bonds": 0}, "structure_from_the_learned_potentials": {"cell_angstrom": [10.5, 10.5, 29.0], "elements": "O Si O Si O O O O O O Si O Si O O O O Si O Si O O O Si O O Si O O O O Si Si Si O O Si O Si O O O O O O O Si Si Si O Si O Si Si O Si O O O O Si O Si Si O O O O O O Si O O Hf O O O O O O O Hf O O Hf O O Hf Hf Hf Hf O O O O O Hf O O O O O Hf O Hf Hf Hf O Hf O Hf Hf O O O Hf O Hf Hf O O O O Hf O O O O O O Hf O O Hf O O Hf O O Hf Hf O O O O O Dy Dy O O O Dy O O Pr Dy Pr Pr O O O Pr O O", "tags": "10001100010110110101101110011001111100011100111000100111100001000000010011211212221112221112221121211221212112211211211221221222211222112112221111111111111111111111", "positions_angstrom": [[1.448, 3.356, 9.898], [8.499, 0.38, 6.309], [6.005, 5.307, 7.901], [9.253, 5.872, 6.844], [5.916, 1.558, 12.193], [6.758, 4.005, 10.042], [2.183, 1.842, 8.089], [8.112, 10.235, 7.752], [0.698, 2.908, 6.169], [6.735, 8.664, 8.847], [9.8, 2.844, 7.016], [0.505, 9.516, 11.724], [1.038, 1.961, 9.183], [5.594, 0.103, 7.282], [2.613, 6.871, 12.652], [8.239, 0.328, 12.236], [1.512, 9.627, 7.758], [8.067, 7.727, 9.187], [10.091, 1.973, 8.353], [10.158, 10.377, 16.144], [4.186, 3.988, 9.34], [7.318, 10.379, 5.297], [6.624, 0.684, 9.844], [2.887, 4.058, 10.294], [7.56, 6.518, 10.141], [7.854, 5.862, 6.011], [1.434, 7.113, 5.994], [8.399, 4.842, 12.078], [2.519, 8.65, 9.781], [1.994, 0.681, 5.729], [9.397, 4.352, 7.382], [9.786, 4.374, 12.907], [6.377, 10.321, 16.925], [1.523, 6.253, 11.623], [10.245, 8.811, 16.712], [3.108, 9.957, 11.846], [5.011, 2.874, 6.094], [5.503, 6.865, 5.793], [4.252, 7.87, 5.801], [9.037, 8.674, 10.098], [1.37, 0.747, 10.223], [10.009, 2.808, 12.744], [9.069, 6.907, 8.107], [4.816, 9.271, 5.085], [9.583, 4.918, 14.419], [0.732, 5.04, 12.408], [7.156, 5.265, 11.059], [2.5, 8.381, 8.15], [2.096, 2.129, 6.485], [8.59, 2.023, 6.286], [1.877, 9.805, 10.823], [5.71, 4.23, 5.513], [5.738, 3.947, 8.777], [9.839, 8.326, 11.467], [5.948, 5.782, 12.013], [6.789, 0.404, 11.495], [0.335, 7.119, 11.011], [1.685, 7.072, 7.614], [0.053, 6.23, 5.876], [9.991, 10.393, 6.003], [1.025, 9.971, 6.228], [2.472, 5.626, 10.445], [6.66, 10.376, 8.464], [6.28, 5.552, 6.3], [3.852, 8.416, 7.268], [5.303, 1.534, 5.212], [3.381, 3.003, 6.06], [5.571, 2.79, 7.638], [1.128, 8.597, 5.4], [0.185, 2.566, 15.697], [5.718, 0.02, 5.659], [2.946, 6.941, 5.309], [10.02, 3.666, 18.428], [8.59, 7.666, 17.126], [6.321, 9.171, 22.095], [8.189, 2.438, 19.88], [1.007, 0.124, 15.25], [6.318, 3.924, 22.096], [6.06, 1.124, 17.863], [8.071, 3.598, 23.907], [8.071, 8.85, 23.908], [4.569, 5.038, 22.39], [7.641, 7.45, 15.465], [0.601, 0.016, 20.185], [0.644, 9.366, 18.649], [9.82, 9.172, 22.091], [1.077, 1.156, 23.854], [8.069, 10.287, 22.381], [2.076, 1.919, 16.057], [6.495, 1.566, 19.894], [9.517, 4.003, 16.395], [9.823, 1.198, 21.9], [4.571, 1.156, 23.854], [2.817, 3.925, 22.097], [10.283, 0.585, 17.657], [7.683, 10.321, 20.193], [4.571, 10.286, 22.382], [5.118, 7.485, 19.774], [1.068, 3.596, 23.915], [7.683, 3.815, 15.943], [2.753, 2.043, 14.1], [6.32, 6.448, 21.905], [2.819, 7.702, 23.486], [9.526, 5.9, 17.333], [2.819, 2.449, 23.482], [3.852, 0.57, 18.448], [9.82, 2.452, 23.482], [0.214, 7.505, 19.128], [4.123, 5.14, 16.864], [1.066, 8.849, 23.909], [1.07, 5.037, 22.389], [9.918, 5.526, 19.406], [3.568, 0.518, 16.438], [2.822, 1.202, 21.894], [8.109, 5.152, 20.241], [2.84, 3.416, 19.809], [4.566, 3.596, 23.91], [6.244, 5.795, 19.667], [6.388, 8.962, 19.39], [9.823, 3.921, 22.096], [8.063, 1.159, 23.852], [1.183, 5.242, 20.282], [1.076, 6.409, 23.858], [1.069, 10.288, 22.381], [5.842, 5.195, 17.842], [2.824, 6.452, 21.902], [2.818, 9.176, 22.1], [9.82, 6.448, 21.905], [8.072, 6.408, 23.86], [7.685, 9.568, 17.534], [10.107, 1.853, 19.687], [6.318, 1.199, 21.896], [4.571, 8.846, 23.908], [6.321, 7.7, 23.486], [2.861, 4.799, 18.402], [3.466, 6.973, 16.904], [9.82, 7.704, 23.484], [4.543, 2.291, 19.619], [4.491, 4.943, 20.341], [6.318, 2.451, 23.48], [8.072, 5.038, 22.387], [4.57, 6.405, 23.864], [1.099, 2.724, 20.461], [2.388, 1.961, 18.218], [2.75, 3.815, 16.023], [6.14, 9.43, 11.84], [10.08, 0.817, 13.323], [3.867, 1.423, 12.423], [8.993, 8.122, 12.786], [2.575, 9.369, 18.486], [8.952, 0.023, 15.073], [4.678, 7.753, 11.997], [5.23, 9.308, 17.642], [4.741, 5.131, 14.895], [2.826, 6.914, 19.538], [7.317, 9.135, 13.884], [6.98, 5.387, 14.466], [3.85, 8.819, 15.67], [3.316, 3.398, 11.707], [6.095, 10.277, 15.371], [7.579, 7.341, 18.872], [2.82, 4.444, 13.854], [4.933, 10.294, 20.117], [5.243, 8.019, 13.956]]}, "structure_after_r2SCAN": {"cell_angstrom": [10.5, 10.5, 29.0], "elements": "O Si O Si O O O O O O Si O Si O O O O Si O Si O O O Si O O Si O O O O Si Si Si O O Si O Si O O O O O O O Si Si Si O Si O Si Si O Si O O O O Si O Si Si O O O O O O Si O O Hf O O O O O O O Hf O O Hf O O Hf Hf Hf Hf O O O O O Hf O O O O O Hf O Hf Hf Hf O Hf O Hf Hf O O O Hf O Hf Hf O O O O Hf O O O O O O Hf O O Hf O O Hf O O Hf Hf O O O O O Dy Dy O O O Dy O O Pr Dy Pr Pr O O O Pr O O", "tags": "10001100010110110101101110011001111100011100111000100111100001000000010011211212221112221112221121211221212112211211211221221222211222112112221111111111111111111111", "positions_angstrom": [[1.472, 3.378, 9.868], [8.499, 0.38, 6.309], [6.005, 5.307, 7.901], [9.253, 5.872, 6.844], [5.766, 1.524, 12.156], [6.822, 4.002, 9.967], [2.183, 1.842, 8.089], [8.112, 10.235, 7.752], [0.698, 2.908, 6.169], [6.713, 8.657, 8.8], [9.8, 2.844, 7.016], [0.428, 9.458, 11.642], [1.043, 1.963, 9.199], [5.594, 0.103, 7.282], [2.239, 7.056, 12.712], [8.076, 0.171, 12.055], [1.512, 9.627, 7.758], [8.051, 7.747, 9.137], [10.091, 1.973, 8.353], [9.624, 9.747, 15.819], [4.228, 3.994, 9.435], [7.318, 10.379, 5.297], [6.522, 0.69, 9.809], [2.975, 3.854, 10.426], [7.6, 6.548, 10.127], [7.854, 5.862, 6.011], [1.434, 7.113, 5.994], [8.096, 4.809, 12.142], [2.535, 8.673, 9.772], [1.994, 0.681, 5.729], [9.397, 4.352, 7.382], [9.52, 4.288, 12.797], [5.758, 9.818, 16.296], [1.373, 6.251, 11.652], [9.642, 8.163, 16.348], [3.033, 9.831, 11.916], [5.011, 2.874, 6.094], [5.503, 6.865, 5.793], [4.252, 7.87, 5.801], [9.059, 8.73, 9.94], [1.37, 0.75, 10.233], [9.826, 2.776, 12.435], [9.069, 6.907, 8.107], [4.816, 9.271, 5.085], [9.609, 4.567, 14.36], [0.34, 5.137, 12.27], [7.048, 5.305, 10.964], [2.5, 8.381, 8.15], [2.096, 2.129, 6.485], [8.59, 2.023, 6.286], [1.835, 9.813, 10.844], [5.71, 4.23, 5.513], [5.738, 3.947, 8.777], [9.843, 8.236, 11.272], [5.723, 5.774, 11.759], [6.607, 0.359, 11.457], [0.385, 7.094, 10.664], [1.685, 7.072, 7.614], [0.053, 6.23, 5.876], [9.991, 10.393, 6.003], [1.025, 9.971, 6.228], [2.587, 5.406, 10.915], [6.66, 10.376, 8.464], [6.28, 5.552, 6.3], [3.852, 8.416, 7.268], [5.303, 1.534, 5.212], [3.381, 3.003, 6.06], [5.571, 2.79, 7.638], [1.128, 8.597, 5.4], [-0.44, 1.872, 15.205], [5.718, 0.02, 5.659], [2.946, 6.941, 5.309], [9.46, 3.024, 18.006], [8.002, 7.01, 16.607], [5.729, 8.466, 21.583], [7.615, 1.784, 19.459], [0.575, -0.594, 15.088], [5.726, 3.219, 21.584], [5.532, 0.497, 17.392], [7.479, 2.893, 23.395], [7.478, 8.144, 23.396], [3.976, 4.333, 21.878], [7.212, 6.801, 14.875], [0.083, -0.674, 19.739], [0.129, 8.692, 18.216], [9.227, 8.467, 21.58], [0.485, 0.451, 23.343], [7.477, 9.582, 21.87], [1.463, 1.312, 15.72], [5.922, 0.932, 19.42], [9.015, 3.413, 15.999], [9.23, 0.492, 21.389], [3.979, 0.451, 23.342], [2.225, 3.22, 21.585], [9.673, -0.055, 17.317], [7.066, 9.644, 19.618], [3.979, 9.581, 21.871], [4.534, 6.891, 19.185], [0.476, 2.891, 23.403], [7.272, 3.249, 15.29], [1.94, 1.395, 13.684], [5.728, 5.743, 21.393], [2.227, 6.997, 22.975], [8.926, 5.294, 16.99], [2.227, 1.744, 22.97], [3.328, -0.024, 17.912], [9.228, 1.746, 22.971], [-0.174, 6.83, 18.749], [3.417, 4.574, 16.357], [0.473, 8.144, 23.397], [0.478, 4.331, 21.878], [9.354, 4.888, 19.0], [3.154, 0.128, 15.848], [2.23, 0.497, 21.383], [7.488, 4.528, 19.719], [2.231, 2.766, 19.343], [3.973, 2.891, 23.399], [5.641, 5.203, 19.12], [5.766, 8.377, 18.708], [9.231, 3.216, 21.584], [7.47, 0.454, 23.34], [0.646, 4.508, 19.79], [0.484, 5.703, 23.347], [0.476, 9.583, 21.87], [5.206, 4.72, 17.227], [2.232, 5.747, 21.39], [2.226, 8.471, 21.588], [9.227, 5.743, 21.393], [7.479, 5.703, 23.348], [7.03, 8.918, 16.798], [9.523, 1.169, 19.254], [5.726, 0.493, 21.384], [3.979, 8.14, 23.396], [5.728, 6.995, 22.975], [2.298, 4.157, 17.927], [2.716, 6.375, 16.363], [9.228, 6.999, 22.972], [3.957, 1.654, 19.109], [3.93, 4.312, 19.816], [5.726, 1.746, 22.968], [7.48, 4.333, 21.875], [3.978, 5.7, 23.352], [0.525, 2.016, 20.008], [1.788, 1.287, 17.777], [2.04, 3.208, 15.626], [5.861, 9.397, 11.755], [9.857, 0.73, 13.211], [3.946, 0.954, 12.943], [8.914, 7.867, 12.503], [2.034, 8.773, 17.889], [8.525, -0.491, 14.698], [4.348, 7.642, 11.826], [4.59, 8.781, 16.943], [4.02, 4.405, 14.379], [2.249, 6.229, 19.065], [7.138, 8.727, 13.573], [6.219, 4.857, 14.099], [2.951, 8.25, 15.152], [3.275, 2.901, 11.69], [5.671, 10.155, 14.758], [6.993, 6.765, 18.346], [1.962, 3.7, 13.439], [4.34, 9.641, 19.558], [4.797, 7.744, 13.789]]}, "notes_on_the_results": {"known_limit": "Where our DFT code holds a lanthanide's 4f shell in the core, it uses pslibrary's PAW files with an added f projector. That projector was set by agreement with VASP, so a repeat in VASP isn't wholly independent. "}, "run_times": ["melt and quench of 2 cells with the learned potential PET-MAD, 64 runs (164 atoms): 3,172 to 6,674 s each on 4 vCPUs (AMD EPYC, Intel Xeon).", "r²SCAN relaxation in our DFT code, 128 runs (164 atoms): 151 to 1,107 s each on 16 vCPUs (AMD EPYC, Intel Xeon).", "HSE06 single point in our DFT code, 4 runs (164 atoms): 592 to 872 s each on 16 vCPUs (AMD EPYC, Intel Xeon)."]}